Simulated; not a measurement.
{"formula": "CrFeSi2", "space_group": "P2_1", "property": "plasma frequency and Fermi velocity", "method": {"name": "r²SCAN", "program": "The DFT code and BoltzTraP2 26.3.1", "known_error": "In our tests on 28 metals, its plasma frequencies missed the measured ones by 13% in the median and were mostly too high, most of all in the magnets Fe and FeSn, at 1.7 and 2.6 times the measured."}, "notes": ["BoltzTraP2 interpolated the bands from 2216 irreducible k-points. The sums over the Fermi surface are at 300 K, without spin–orbit coupling. The plasma frequency is Drude's, unscreened. All electrons are taken to have one mean free path λ, which isn't calculated. Correlations that make electrons heavier are left out.", "These are the figures of the magnetic order that is given, and can change much with that order.", "The remaining notes are on the crystal's structure and ground state.", "r²SCAN puts the magnetic metals Cr, Fe and Co too low in energy beside many of their compounds, so one that has been made can seem unstable, most of all where that element is among its competing phases.", "r²SCAN can give a metal moments that are too large, or that the real one lacks, and can choose the wrong order."], "caution": "Some of these results are doubtful; see the notes after them.", "structure": {"cell": {"a": 4.489, "b": 4.58, "c": 4.513, "beta": 90.64}, "sites": [["Cr", "2a", 0.1421, 0, 0.106], ["Fe", "2a", 0.3618, 0.7258, 0.6204], ["Si", "2a", 0.1612, 0.207, 0.5946], ["Si", "2a", 0.3386, 0.5131, 0.1053]], "relaxed_in": "r²SCAN", "starting_structure": "a calculated one from the Materials Project"}, "values": {"plasma_frequency_eV": 0.74, "rms_fermi_velocity_1e5_m_per_s": 1.1, "resistivity_times_mean_free_path_1e-16_ohm_m2": 114, "lowest_plasma_frequency_eV": 0.37, "highest_plasma_frequency_eV": 1.01, "resistivity_times_mean_free_path_along_best_axis_1e-16_ohm_m2": 73.2, "resistivity_times_mean_free_path_along_worst_axis_1e-16_ohm_m2": 317}, "ground_state": {"method": "r²SCAN", "program": "dft", "energy_above_hull_meV_per_atom": 47, "magnetic_order": "antiferromagnetic", "kind_of_order_is_decided_in_this_method": false}, "notes_on_the_results": {"notes": ["The plasma frequency is 1.01 eV along b, 0.69 at 3° from a and 0.37 at 3° from the normal to the ab plane, with a root mean square of 0.74. On their own k-mesh, these sums have 0.20 states per eV and atom at the Fermi level.", "The resistivity times λ is 73.2 × 10⁻¹⁶ Ω m² along b, 104 at 2° from a and 317 at 2° from the normal to the ab plane, with a harmonic mean of 114.", "In this method it has few carriers, whose number rests on a slight overlap of the bands, so these figures are only rough.", "The remaining notes are on the crystal's structure and ground state.", "The magnetic order is undecided, since the lowest states are too close to rank with confidence."]}, "run_times": {"this_property": ["r²SCAN single point with band energies, 11 runs (16 atoms, 512 k-points, spin-polarised): from 52 s (bands at 120 k-points) to 2.1 min (bands at 320 k-points) on 16 vCPUs (AMD EPYC), summing to 15 min.", "BoltzTraP2, band interpolation and Boltzmann transport, 4 runs (16 atoms): from 3 s (14 bands, 120 irreducible k-points) to 21 s (14 bands, 2,216 irreducible k-points) on 4 vCPUs (AMD EPYC), summing to 33 s.", "Together these used 4.1 vCPU-hours."]}}